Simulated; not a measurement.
{"material": "amorphous Hf₉₁Si₉ oxide", "family": "optical oxide films and glasses", "design": {"base": "Hf", "second": "Si", "second_percent": 9, "third": null, "third_percent": 0, "fourth": null, "fourth_percent": 0}, "nominal_atomic_percent": {"Hf": 30.33, "O": 66.67, "Si": 3.0}, "method": "The learned potential PET-MAD-S 1.6 cooled 6 melts of about 99 atoms (starting temperature 4100 to 4500 K) at 90 to 98 K/ps, with its pressure corrected to DFT's, to 45% of their starting temperature, and then to 300 K in a few ps. r²SCAN+rVV10 then relaxed each glass's atoms and volume at 0 K. Springs kept the hot anions from pairing. So fast a quench leaves more disorder than a real glass has, and the composition may really crystallise or unmix. VASP then calculated the cells in r²SCAN+rVV10 at one k-point, without spin. A cell counts as relaxed if no force is over 0.15 eV/Å. A learned potential proposes how the ions follow a strain or a field, and directions in which it slides are pinned. That can leave one cell's modulus a fifth too high. The moduli are Voigt's averages, an upper bound. Neighbours are counted within 1.32 times the cation's usual distance to its three nearest anions, and their means are over the cations. The mean bond length averages each kind of bond's median. The formation energy is from the elements' crystals and molecules, whose runs had their own cutoff and k-meshes, with no correction. The electrons' responses are plain r²SCAN's. The spectrum is of independent electrons on a finer mesh, with the empty bands raised by HSE06's shift. Tauc's line is fitted where α is 30,000 to 200,000 per cm, and no gap is given where it ends well below the cells' lowest transitions. The index is at 633 nm, from ε∞ in a finite field, with that spectrum's dispersion.", "check_against_measurements": {"summary": "Against measurements on dense films and bulk glasses of oxides and oxynitrides, this method's mean error, and its root-mean-square error in a change, were: density 1% low and 5% (45 cases); Young's modulus 18% low and 21% (29 cases); index 1% high and 3% (34 cases); dielectric constant κ 3% low and 37% (76 cases); Tauc gap 13% low and 23% (31 cases, and 1 with no value). Over amorphous materials of all sorts, they were 1% high and 2% for 50 bond lengths, and 1% high and 13% for 53 coordination numbers. No formation energy or thermal conductivity was compared.", "properties": {"density": {"bar": "met", "least_change_taken_as_resolved": "12%"}, "Young's modulus": {"bar": "missed, with an error in a change of 21% (23% among films), against a bar of 11% and 64% for predicting no change", "least_change_taken_as_resolved": "26%"}, "refractive index": {"bar": "missed, with an error in a change of 4.1% among films, against a bar of 3.5% and 19% for predicting no change", "least_change_taken_as_resolved": "7%"}, "dielectric constant κ": {"bar": "missed, with an error in a change of 37% (45% among films), against a bar of 15% and 90% for predicting no change", "least_change_taken_as_resolved": "57%"}, "Tauc gap": {"bar": "missed, with an error in a change of 23%, against a bar of 9% and 39% for predicting no change", "least_change_taken_as_resolved": "26%"}, "mean bond length": {"bar": "missed, with an error in a change of 2.7% among films, against a bar of 2% and 22% for predicting no change", "least_change_taken_as_resolved": "4%"}, "mean coordination number": {"bar": "missed, with an error in a change of 13% (15% among films), against a bar of 10% and 69% for predicting no change", "least_change_taken_as_resolved": "17%"}}}, "density_g_per_cm3": {"mean": 8.772, "standard_error": 0.055, "cells": 6}, "youngs_modulus_gpa": {"mean": 152.055, "standard_error": 3.927, "cells": 5}, "refractive_index": {"mean": 2.037, "standard_error": 0.007, "cells": 4}, "static_dielectric_constant": {"mean": 17.717, "standard_error": 0.624, "cells": 4}, "tauc_gap_ev": {"mean": 5.614, "standard_error": 0.048, "cells": 4}, "mean_coordination": {"mean": 6.121, "standard_error": 0.042, "cells": 6}, "mean_bond_length_angstrom": {"mean": 2.075, "standard_error": 0.003, "cells": 6}, "formation_energy_ev_per_atom": {"mean": -3.656, "standard_error": 0.004, "cells": 6}, "reuss_lower_bound_on_youngs_modulus_gpa": 142.26, "neighbours": {"Hf": {"O": {"number": 6.322, "median_distance_angstrom": 2.104}}, "O": {"Hf": {"number": 2.874, "median_distance_angstrom": 2.104}, "Si": {"number": 0.187, "median_distance_angstrom": 1.639}}, "Si": {"O": {"number": 4.111, "median_distance_angstrom": 1.639}}}, "spectrum": {"note": "Near and below the gap it includes the defect states that so fast a quench leaves.", "photon_energy_ev": [4.6, 5.1, 5.6, 6.1, 6.6, 7.1, 7.6, 8.1, 8.6], "epsilon_2": [0.0, 0.002, 0.03, 0.329, 1.211, 2.783, 4.247, 5.077, 5.217]}, "notes_on_the_results": {"remarks": ["Cell 4 gave no elastic constants. They came out unstable, which this method's noise can cause.", "HSE06's highest filled and lowest empty levels at Γ, which may be a defect's, lie 5.46, 5.17, 5.60, 5.51 eV apart in the cells. It puts the six levels on each side of the gap 1.12 eV further apart, on average, than r²SCAN does.", "Tauc's line is fitted to the cells' mean r²SCAN spectrum of independent electrons, raised by that much, where α is 30,000 to 200,000 cm⁻¹. α first reaches 10,000 cm⁻¹ at 5.80 eV and 100,000 cm⁻¹ at 6.45 eV.", "The cells' own indices are 2.015, 2.045, 2.043, 2.044, and those cells' mean density is 8.765 g/cm³."]}, "run_times": ["melt and quench on the learned potential PET-MAD-S 1.6 (with VASP's single points, to correct its pressure), 6 runs (99 atoms): 4,457 to 7,037 s each on 4 vCPUs (AMD EPYC, Intel Xeon).", "r²SCAN+rVV10 relaxation in VASP, 6 runs (99 atoms): 257 to 619 s each on 16 vCPUs (AMD EPYC, Intel Xeon).", "r²SCAN response to a field in VASP, 4 runs (99 atoms): 782 to 2,155 s each on 16 vCPUs (AMD EPYC, Intel Xeon).", "r²SCAN+rVV10 force constants in VASP, 4 runs (99 atoms): 511 to 1,377 s each on 16 vCPUs (AMD EPYC, Intel Xeon).", "r²SCAN+rVV10 elastic constants in VASP, 5 runs (99 atoms): 797 to 1,665 s each on 16 vCPUs (AMD EPYC, Intel Xeon).", "HSE06 levels in VASP, 4 runs (99 atoms): 162 to 368 s each on 16 vCPUs (AMD EPYC, Intel Xeon).", "r²SCAN optical spectrum in VASP, 4 runs (99 atoms): 736 to 934 s each on 16 vCPUs (AMD EPYC).", "r²SCAN+rVV10 elastic constants in VASP, with no result: 864 s on 16 vCPUs (AMD EPYC)."]}